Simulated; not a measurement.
{"formula": "Ga2Ge2O7", "space_group": "P2_1/c", "property": "electric field gradients and quadrupole couplings", "method": {"name": "r²SCAN", "program": "dft", "known_error": "In our tests on 74 crystals, 83 quadrupole couplings of various elements lay typically 10% from the measured ones, and within 25% four times in five, though small ones can be far off."}, "notes": ["The gradients are for atoms at rest. Vzz is the tensor's principal value of largest size. A coupling is the size of eQVzz/h, for the isotope's tabulated quadrupole moment Q (Stone, IAEA, INDC(NDS)-0833, 2021). A site's number counts its element's sites in the structure's order.", "The remaining notes are on the crystal's structure and ground state.", "The gap in r²SCAN is typically 20 to 30% too narrow, by our tests."], "caution": "Some of these results are doubtful; see the notes after them.", "structure": {"cell": {"a": 4.984, "b": 9.688, "c": 5.583, "beta": 103.08}, "sites": [["Ga", "4e", 0.3407, 0.1859, 0.6564], ["Ge", "4e", 0.1577, 0.6033, 0.323], ["O", "2a", 0, 0, 0], ["O", "4e", 0.1005, 0.2186, 0.3253], ["O", "4e", 0.3073, 0.5012, 0.1384], ["O", "4e", 0.42, 0.7096, 0.5006]], "relaxed_in": "r²SCAN", "starting_structure": "a calculated one from the Alexandria database"}, "values": {"sites": {"Ga": {"Vzz_1e21_V_per_m2": -5.93, "asymmetry": 0.46, "Vzz_axis": "towards a neighbouring O", "isotope": "69Ga", "quadrupole_coupling_size_MHz": 24.5, "highest_NQR_line_MHz": 12.7}, "Ge": {"Vzz_1e21_V_per_m2": -6.89, "asymmetry": 0.62, "isotope": "73Ge", "quadrupole_coupling_size_MHz": 32.7, "highest_NQR_line_MHz": 5.27}, "O1": {"Vzz_1e21_V_per_m2": 15.1, "asymmetry": 0.1, "isotope": "17O", "quadrupole_coupling_size_MHz": 9.34, "highest_NQR_line_MHz": 2.8}, "O2": {"Vzz_1e21_V_per_m2": -9.43, "asymmetry": 0.82, "isotope": "17O", "quadrupole_coupling_size_MHz": 5.84, "highest_NQR_line_MHz": 1.59}, "O3": {"Vzz_1e21_V_per_m2": 11.4, "asymmetry": 0.52, "isotope": "17O", "quadrupole_coupling_size_MHz": 7.08, "highest_NQR_line_MHz": 2.03}, "O4": {"Vzz_1e21_V_per_m2": -9.85, "asymmetry": 0.63, "isotope": "17O", "quadrupole_coupling_size_MHz": 6.1, "highest_NQR_line_MHz": 1.72}}}, "ground_state": {"method": "r²SCAN", "program": "dft", "energy_above_hull_meV_per_atom": 56, "magnetic_order": "none"}, "notes_on_the_results": {"notes": ["By Löwdin's projections, Ga's p orbital along the axis of Vzz holds 0.41 electrons, and the two across it 0.40 each on average. These counts move charge from anions to cations, so they compare only between sites with like neighbours, and to about 0.03 electron. In our tests an imbalance of under 0.2 electron followed the gradient poorly.", "Where the asymmetry is near 1, Vzz's sign and axis say little.", "The remaining notes are on the crystal's structure and ground state.", "Another structure of this formula, one built by analogy in space group C2/c, lies 20 meV per atom below the crystal."]}, "run_times": {"this_property": ["r²SCAN single point with electric field gradients (22 atoms, 144 k-points): 7 s on 16 vCPUs (AMD EPYC).", "r²SCAN single point (22 atoms, 144 k-points): 14 s on 16 vCPUs (AMD EPYC).", "Together these used 5.6 vCPU-minutes."]}}